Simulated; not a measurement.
{"formula": "C15H11AsOS2", "space_group": "Cc", "property": "band gap", "method": {"name": "HSE06, without phonons or spin–orbit coupling, but for the values that name the coupling", "program": "dft", "known_error": ""}, "notes": ["HSE06's band edges were sought on its k-mesh, at points where the ground state's bands lie at or near their edges, and where its own levels pointed to a narrower gap. So a place that symmetry doesn't fix is usually taken from those bands, and is only rough.", "Coordinates of k are in the reciprocal axes of the conventional cell."], "values": {"band_gap_eV": 3.28, "gap_type": "indirect", "valence_top_at": "near k = (0.13, 0.83, −0.47)", "conduction_bottom_at": "Γ", "least_direct_gap_eV": 3.33, "least_direct_gap_at": "Γ", "band_gap_with_spin_orbit_eV": 3.28}, "structure": {"cell": {"a": 10.6, "b": 16.283, "c": 8.111, "beta": 100.49}, "sites": [["C", "4a", 0, 0.0217, 0], ["C", "4a", 0.0094, 0.1917, 0.9621], ["C", "4a", 0.05, 0.3405, 0.3659], ["C", "4a", 0.0873, 0.3752, 0.6487], ["C", "4a", 0.0941, 0.0572, 0.9225], ["C", "4a", 0.0984, 0.1424, 0.9036], ["C", "4a", 0.1325, 0.3332, 0.5226], ["C", "4a", 0.1662, 0.3707, 0.8117], ["C", "4a", 0.1924, 0.0721, 0.397], ["C", "4a", 0.2755, 0.3224, 0.8259], ["C", "4a", 0.2883, 0.3652, 0.1002], ["C", "4a", 0.3445, 0.3188, 0.9921], ["C", "4a", 0.4119, 0.4281, 0.5588], ["C", "4a", 0.4153, 0.3431, 0.5404], ["C", "4a", 0.4445, 0.1118, 0.8747], ["H", "4a", 0.0135, 0.2578, 0.9453], ["H", "4a", 0.0664, 0.3123, 0.251], ["H", "4a", 0.1074, 0.104, 0.3299], ["H", "4a", 0.1727, 0.1691, 0.8449], ["H", "4a", 0.2026, 0.0834, 0.5316], ["H", "4a", 0.2771, 0.094, 0.3523], ["H", "4a", 0.3207, 0.375, 0.2329], ["H", "4a", 0.3394, 0.4561, 0.6192], ["H", "4a", 0.3666, 0.0949, 0.7757], ["H", "4a", 0.4318, 0.2839, 0.0322], ["H", "4a", 0.4944, 0.4559, 0.0158], ["As", "4a", 0.2875, 0.2713, 0.6114], ["O", "4a", 0.1854, 0.0139, 0.863], ["S", "4a", 0.1507, 0.4132, 0.0003], ["S", "4a", 0.4433, 0.0775, 0.075]], "relaxed_in": "r²SCAN+rVV10", "starting_structure": "a measured one from the Crystallography Open Database"}, "ground_state": {"method": "r²SCAN+rVV10", "program": "dft", "energy_above_hull_meV_per_atom": 260, "band_gap_eV": 2.64, "magnetic_order": "none"}, "notes_on_the_results": {"notes": ["Spin–orbit coupling doesn't change the gap in r²SCAN on this structure, and so is taken not to change HSE06's."]}, "run_times": {"this_property": ["HSE06 single point with band energies (60 atoms, 3×3×3 k-mesh, bands at 6 k-points): 55 s on 32 vCPUs (AMD EPYC).", "r²SCAN single point, 2 runs (60 atoms): 19 s (75 k-points) and 33 s (16 k-points) on 16 vCPUs.", "r²SCAN single point with band energies, 2 runs (60 atoms, 16 k-points): 13 s (bands at 20 k-points) and 19 s (bands at 45 k-points) on 16 vCPUs (AMD EPYC).", "r²SCAN+SOC single point with band energies (60 atoms, 16 k-points, with a search for the band edges over many further k-points): 5.3 min on 16 vCPUs (Intel Xeon).", "Together these used 2.3 vCPU-hours.", "Of these, the runs added for a study of the band edges with spin–orbit coupling (methods run: r²SCAN, r²SCAN+SOC) used 1.8 vCPU-hours.", "A calculation may also rest on runs that weren't added for it."]}}